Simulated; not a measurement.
{"material": "amorphous SiO₂/largely crystalline HfO₂ with an oxide layer of 75% Nb and 25% Ta", "family": "dipole layers between amorphous silica and largely crystalline hafnia", "design": {"dopant": "Ta", "codopant": "Nb", "share": 75}, "added_cations_1e14_per_cm2": {"Nb": 5.44, "Ta": 1.81}, "method": "Learned potentials made this structure. NEP89 quenched the two films, and PET-MAD relaxed them, and then, with every mass set to 25 u, melted the middle of the stack at 5000 K, held it at 3200 K for 4.5 ps, cooled it to 1400 K in 9 ps and then to 100 K, and relaxed it. r²SCAN at 500 eV (PAW, Γ point, dipole correction) then relaxed it for up to 12 steps, towards 0.12 eV/Å. Atoms tagged 0 stayed where the potentials put them, and those tagged 2 moved as one body. The undoped stacks' and crystalline oxides' values were calculated beforehand in the DFT code, with the same PAW files. A threshold shift is the vacuum step of a blank, which is the same stack with a layer of HfO₂, less this stack's.", "check_against_measurements": "This method missed its check: for six elements, differences between mean shifts were 0.32 V off, where 0.25 was allowed and predicting no change gives 0.44. That supports a large change's direction, and not its size. The other quantities are unchecked. No measured shift was compared for Nb.", "limits": "There is no silicon channel, gate metal or fixed charge, and the layer was put at the interface by hand. The potentials have no explicit long-range electrostatics. PET-MAD's energies favour large dipoles more than r²SCAN's do, so it probably exaggerates differences between layers. The slab's free faces can set its gap. The melt's height is fixed by an assumed volume for each oxide, which the added thickness mostly repeats.", "note": "This is one small glass. Its step scatters from glass to glass by 0.6 to 1.2 V, depending on the layer, so only the mean of many is a prediction. A state's shares are as the DFT code divides it among the atoms, and another division would give other shares.", "zero_of_the_shifts": "The blank only adds HfO₂ to HfO₂, which should shift nothing, yet its vacuum step lies 0.26 ± 0.05 V from that of the stack with no layer, for an unknown cause. So the zero of these shifts is unsure by about that much, and those from the blank were mostly more negative than the measured ones.", "threshold_shift_of_all_cells_V": {"mean": -0.292, "standard_error": 0.065, "cells": 128, "mean_from_the_stack_with_no_layer": -0.027}, "r2SCAN": {"vacuum_step_hafnia_less_silica_eV": -1.62, "slab_gap_eV": 3.627, "highest_filled_state_shares": {"O": 0.95, "Si": 0.0, "Hf": 0.04, "Nb": 0.01, "Ta": 0.0}, "lowest_empty_state_shares": {"O": 0.33, "Si": 0.0, "Hf": 0.09, "Nb": 0.57, "Ta": 0.01}, "threshold_shift_V": 0.613, "largest_force_left_eV_per_angstrom": 0.195, "dopants": {"Nb": {"effective_coordination_number": 4.66, "oxygen_bond_angstrom": 1.915, "share_of_its_oxygens_on_Si": 0.32, "share_of_its_oxygens_on_Hf": 0.57}, "Ta": {"effective_coordination_number": 4.87, "oxygen_bond_angstrom": 1.952, "share_of_its_oxygens_on_Si": 0.27, "share_of_its_oxygens_on_Hf": 0.64}}, "Si_O_Si_bridges": 42, "oxygens_on_one_Si": 12, "O_O_bonds": 0}, "structure_from_the_learned_potentials": {"cell_angstrom": [10.5, 10.5, 30.0], "elements": "O Si O Si O O O O O O Si O Si O O O O Si O Si O O O Si O O Si O O O O Si Si Si O O Si O Si O O O O O O O Si Si Si O Si O Si Si O Si O O O O Si O Si Si O O O O O O Si O O Hf O O Hf Hf Hf Hf O Hf O O Hf O Hf Hf Hf Hf O Hf O O O Hf O O Hf Hf O O O O O O O O O O O Hf Hf O O O O O Hf O Hf Hf O Hf Hf O O O Hf O O O O O O O Hf O O O O O O O Nb Ta O Ta O O Nb Nb O Nb O Nb O O O O O O O O O O O O O Nb O O", "tags": "0111001110100100101001000110011000001110001100011101000001111011111110112112122221121222211112211221122221221212112122212112111222211211111212111111111111111111111111111111", "positions_angstrom": [[3.092, 1.121, 7.84], [8.478, 8.79, 10.916], [5.367, 5.723, 9.976], [4.761, 9.782, 12.881], [2.183, 6.984, 6.049], [3.866, 6.94, 8.09], [8.144, 3.66, 14.69], [9.738, 8.362, 9.959], [8.498, 10.233, 11.684], [9.058, 6.115, 8.758], [2.011, 9.812, 11.284], [5.565, 9.463, 7.682], [1.804, 0.98, 8.806], [0.354, 6.121, 10.8], [3.583, 2.873, 6.026], [0.832, 9.074, 6.688], [9.656, 2.867, 10.559], [8.568, 6.41, 7.248], [2.019, 10.123, 9.696], [7.041, 9.083, 8.244], [3.903, 4.361, 8.323], [8.504, 7.707, 12.152], [1.005, 6.893, 8.361], [4.42, 4.039, 6.809], [9.868, 6.897, 6.359], [5.278, 8.266, 13.154], [7.282, 0.818, 11.927], [9.535, 0.22, 5.68], [8.294, 2.97, 8.309], [4.957, 4.044, 12.063], [1.606, 8.254, 11.502], [8.001, 0.454, 6.212], [0.483, 0.132, 6.414], [3.167, 1.306, 6.235], [6.786, 10.088, 5.474], [8.024, 4.979, 6.625], [1.784, 6.639, 11.406], [6.447, 6.046, 12.374], [6.037, 4.958, 11.238], [7.524, 7.674, 7.49], [7.779, 2.079, 6.034], [0.487, 0.898, 7.861], [7.208, 8.847, 9.858], [9.501, 5.697, 13.696], [7.997, 10.326, 7.742], [5.934, 3.531, 7.016], [3.774, 6.914, 6.445], [8.154, 2.983, 9.967], [9.628, 4.135, 14.231], [1.045, 0.506, 11.941], [7.532, 3.424, 6.958], [7.335, 7.092, 14.513], [3.947, 5.738, 9.196], [5.308, 9.598, 6.085], [4.627, 8.132, 5.734], [0.841, 7.464, 6.837], [4.285, 0.281, 5.668], [7.3, 1.733, 10.589], [5.896, 0.023, 12.024], [9.241, 10.197, 18.783], [7.114, 2.404, 14.76], [4.343, 5.45, 5.981], [10.289, 6.882, 9.486], [5.861, 6.848, 13.647], [7.365, 4.257, 10.622], [4.721, 6.006, 14.45], [10.268, 3.136, 13.13], [2.877, 6.054, 10.355], [7.377, 1.62, 13.348], [1.712, 0.873, 5.603], [8.838, 7.191, 13.657], [2.183, 3.438, 12.015], [3.758, 3.08, 22.519], [6.498, 5.446, 19.166], [5.645, 1.345, 21.165], [8.959, 8.326, 24.473], [4.003, 6.412, 16.56], [10.256, 3.075, 24.102], [2.344, 8.327, 23.001], [5.008, 3.075, 24.103], [6.479, 10.075, 22.711], [3.081, 0.5, 18.982], [1.992, 6.202, 16.05], [9.008, 6.574, 22.516], [7.765, 7.158, 16.781], [8.958, 1.328, 24.473], [10.255, 6.574, 24.101], [10.257, 10.074, 24.102], [7.592, 1.325, 22.998], [0.374, 2.132, 16.838], [1.547, 1.702, 18.348], [9.98, 10.237, 20.588], [7.676, 9.111, 16.765], [9.008, 10.074, 22.516], [3.71, 8.328, 24.477], [8.85, 2.85, 20.145], [4.397, 8.354, 16.127], [3.709, 4.832, 24.477], [2.343, 4.828, 23.002], [3.776, 6.398, 20.347], [3.106, 6.764, 18.425], [0.9, 4.825, 24.524], [3.709, 1.328, 24.476], [8.959, 4.827, 24.474], [1.23, 6.577, 22.712], [0.409, 6.393, 18.69], [9.009, 3.076, 22.515], [6.152, 8.324, 24.521], [10.262, 8.164, 20.416], [6.481, 3.075, 22.713], [0.065, 3.897, 15.596], [5.007, 10.074, 24.102], [1.408, 3.164, 19.867], [2.487, 7.884, 20.776], [6.151, 1.325, 24.524], [9.688, 8.333, 14.467], [1.23, 3.076, 22.714], [1.23, 10.077, 22.713], [7.594, 4.825, 22.998], [2.034, 8.96, 14.891], [2.342, 1.327, 23.002], [9.506, 6.303, 20.271], [10.299, 4.38, 20.294], [7.592, 8.326, 22.998], [1.515, 8.21, 18.994], [2.565, 4.629, 20.766], [3.464, 9.904, 11.95], [3.758, 10.076, 22.518], [5.006, 6.574, 24.102], [6.479, 6.575, 22.711], [3.759, 6.578, 22.517], [7.852, 4.783, 20.656], [9.365, 6.096, 16.366], [0.901, 8.326, 24.525], [5.137, 4.703, 20.474], [5.509, 7.031, 19.732], [4.537, 2.848, 20.699], [4.6, 9.839, 19.807], [4.067, 2.414, 18.828], [0.901, 1.325, 24.526], [7.291, 1.474, 16.088], [6.151, 4.824, 24.524], [7.409, 8.775, 20.85], [0.02, 1.803, 20.578], [6.304, 10.233, 20.355], [5.069, 2.854, 17.068], [9.23, 2.332, 18.168], [0.363, 9.468, 15.589], [4.42, 10.467, 14.31], [6.419, 3.547, 18.197], [3.362, 4.494, 13.146], [8.111, 0.309, 17.423], [2.984, 3.647, 14.583], [3.441, 9.963, 15.892], [6.07, 6.225, 17.157], [0.721, 2.385, 11.564], [1.069, 3.968, 17.901], [4.075, 4.366, 16.984], [2.704, 9.439, 17.76], [6.672, 0.522, 18.634], [5.653, 2.989, 15.187], [8.068, 1.112, 20.845], [4.184, 0.978, 16.906], [8.192, 6.605, 18.752], [2.196, 6.036, 12.846], [1.38, 10.068, 19.835], [1.605, 2.176, 9.853], [1.57, 0.633, 15.887], [2.698, 1.718, 20.792], [0.567, 5.527, 16.954], [9.689, 0.523, 16.112], [0.314, 8.546, 17.134]]}, "structure_after_r2SCAN": {"cell_angstrom": [10.5, 10.5, 30.0], "elements": "O Si O Si O O O O O O Si O Si O O O O Si O Si O O O Si O O Si O O O O Si Si Si O O Si O Si O O O O O O O Si Si Si O Si O Si Si O Si O O O O Si O Si Si O O O O O O Si O O Hf O O Hf Hf Hf Hf O Hf O O Hf O Hf Hf Hf Hf O Hf O O O Hf O O Hf Hf O O O O O O O O O O O Hf Hf O O O O O Hf O Hf Hf O Hf Hf O O O Hf O O O O O O O Hf O O O O O O O Nb Ta O Ta O O Nb Nb O Nb O Nb O O O O O O O O O O O O O Nb O O", "tags": "0111001110100100101001000110011000001110001100011101000001111011111110112112122221121222211112211221122221221212112122212112111222211211111212111111111111111111111111111111", "positions_angstrom": [[3.092, 1.121, 7.84], [8.552, 8.824, 10.793], [5.399, 5.723, 9.914], [4.873, 9.731, 12.629], [2.183, 6.984, 6.049], [3.866, 6.94, 8.09], [8.091, 3.807, 14.394], [9.804, 8.404, 9.84], [8.652, 10.253, 11.573], [9.058, 6.115, 8.758], [2.06, 9.782, 11.221], [5.565, 9.463, 7.682], [1.804, 0.98, 8.806], [0.362, 6.142, 10.789], [3.583, 2.873, 6.026], [0.832, 9.074, 6.688], [9.723, 2.812, 10.491], [8.568, 6.41, 7.248], [1.958, 10.087, 9.641], [7.041, 9.083, 8.244], [3.903, 4.361, 8.323], [8.512, 7.695, 11.949], [1.005, 6.893, 8.361], [4.42, 4.039, 6.809], [9.868, 6.897, 6.359], [5.322, 8.196, 12.894], [7.395, 0.786, 11.791], [9.535, 0.22, 5.68], [8.294, 2.97, 8.309], [4.967, 4.023, 11.951], [1.647, 8.241, 11.512], [8.001, 0.454, 6.212], [0.483, 0.132, 6.414], [3.167, 1.306, 6.235], [6.786, 10.088, 5.474], [8.024, 4.979, 6.625], [1.799, 6.626, 11.403], [6.574, 5.973, 12.244], [6.07, 4.906, 11.14], [7.524, 7.674, 7.49], [7.779, 2.079, 6.034], [0.487, 0.898, 7.861], [7.229, 8.862, 9.835], [9.568, 5.726, 13.411], [7.997, 10.326, 7.742], [5.934, 3.531, 7.016], [3.774, 6.914, 6.445], [8.219, 2.954, 9.931], [9.609, 4.195, 13.987], [1.143, 0.465, 11.957], [7.532, 3.424, 6.958], [7.42, 7.145, 14.294], [3.947, 5.738, 9.196], [5.308, 9.598, 6.085], [4.627, 8.132, 5.734], [0.841, 7.464, 6.837], [4.285, 0.281, 5.668], [7.355, 1.688, 10.465], [6.05, -0.057, 11.828], [9.38, 10.231, 18.393], [7.106, 2.518, 14.479], [4.343, 5.45, 5.981], [10.298, 6.881, 9.463], [5.958, 6.83, 13.444], [7.405, 4.205, 10.567], [4.807, 5.971, 14.219], [10.241, 3.085, 13.008], [2.895, 6.029, 10.366], [7.481, 1.593, 13.201], [1.712, 0.873, 5.603], [8.91, 7.214, 13.429], [2.204, 3.41, 12.01], [3.97, 3.122, 22.088], [6.683, 5.486, 18.793], [5.799, 1.389, 20.768], [9.17, 8.369, 24.042], [4.19, 6.371, 16.282], [10.467, 3.118, 23.67], [2.556, 8.37, 22.57], [5.219, 3.118, 23.672], [6.691, 10.118, 22.28], [3.255, 0.535, 18.607], [2.172, 6.24, 15.716], [9.219, 6.617, 22.085], [7.933, 7.293, 16.486], [9.17, 1.371, 24.042], [10.467, 6.617, 23.67], [10.468, 10.117, 23.671], [7.804, 1.368, 22.567], [0.582, 2.192, 16.433], [1.717, 1.725, 17.948], [10.168, 10.296, 20.183], [7.834, 9.255, 16.346], [9.219, 10.117, 22.085], [3.921, 8.371, 24.046], [9.001, 2.908, 19.711], [4.599, 8.327, 15.804], [3.921, 4.875, 24.046], [2.555, 4.871, 22.571], [3.969, 6.445, 19.957], [3.249, 6.785, 18.07], [1.111, 4.868, 24.093], [3.921, 1.371, 24.045], [9.171, 4.87, 24.043], [1.442, 6.62, 22.282], [0.578, 6.449, 18.3], [9.221, 3.118, 22.084], [6.364, 8.367, 24.09], [10.45, 8.217, 20.026], [6.692, 3.118, 22.282], [0.065, 4.003, 15.329], [5.218, 10.117, 23.672], [1.592, 3.201, 19.452], [2.688, 7.955, 20.38], [6.363, 1.368, 24.093], [9.799, 8.374, 14.145], [1.442, 3.118, 22.283], [1.442, 10.12, 22.282], [7.805, 4.868, 22.567], [2.184, 8.992, 14.565], [2.554, 1.37, 22.571], [9.699, 6.344, 19.889], [10.474, 4.414, 19.846], [7.804, 8.369, 22.567], [1.684, 8.244, 18.63], [2.766, 4.663, 20.346], [3.588, 9.882, 11.692], [3.97, 10.12, 22.087], [5.218, 6.618, 23.671], [6.691, 6.618, 22.28], [3.97, 6.621, 22.086], [8.056, 4.849, 20.282], [9.537, 6.276, 16.014], [1.113, 8.369, 24.094], [5.338, 4.788, 20.143], [5.679, 7.083, 19.306], [4.746, 2.919, 20.267], [4.798, 9.851, 19.391], [4.185, 2.473, 18.425], [1.113, 1.368, 24.094], [7.265, 1.771, 15.943], [6.363, 4.867, 24.092], [7.598, 8.822, 20.423], [0.183, 1.854, 20.143], [6.478, 10.284, 19.959], [5.372, 2.757, 16.803], [9.411, 2.34, 17.754], [0.494, 9.561, 15.196], [4.586, 10.468, 14.031], [6.664, 3.476, 18.069], [3.409, 4.477, 13.11], [8.308, 0.42, 17.056], [2.972, 3.663, 14.556], [3.612, 9.902, 15.584], [6.295, 6.265, 16.815], [0.782, 2.334, 11.528], [1.27, 4.011, 17.502], [4.49, 4.387, 16.741], [2.871, 9.441, 17.403], [6.827, 0.609, 18.238], [5.6, 3.008, 14.805], [8.246, 1.167, 20.432], [4.383, 0.935, 16.606], [8.372, 6.671, 18.412], [2.202, 5.984, 12.826], [1.548, 10.12, 19.433], [1.677, 2.184, 9.839], [1.706, 0.686, 15.511], [2.897, 1.76, 20.381], [0.721, 5.58, 16.572], [9.782, 0.65, 15.663], [0.458, 8.694, 16.764]]}, "run_times": ["melt and quench of 2 cells with the learned potential PET-MAD, 64 runs (172 atoms): 2,526 to 6,703 s each on 4 vCPUs (AMD EPYC, Intel Xeon).", "r²SCAN relaxation, 128 runs (172 atoms): 105 to 1,336 s each on 16 vCPUs (AMD EPYC, Intel Xeon).", "HSE06 single point, 4 runs (172 atoms): 536 to 884 s each on 16 vCPUs (AMD EPYC)."]}